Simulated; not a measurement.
{"formula": "Ca5AgGa4", "space_group": "P4/mmm", "property": "optical response and colour of a metal", "method": {"name": "r²SCAN", "program": "dft", "known_error": "In our tests on 21 metals, its reflectance near 633 nm missed the measured one by 4 percentage points in the median, but by 19 to 28 in copper, TiN and AuAl₂, and in an earlier test by 38 in VN."}, "notes": ["The spectrum is that of independent particles, without local fields or spin–orbit coupling. The free electrons' damping isn't calculated, but taken as 0.1 eV. The transitions between bands are smeared by 0.1 eV, and their lifetimes, which would smooth peaks and dips, are left out.", "A reflectance is a flat surface's at normal incidence, and the colour is that of its mirror reflection in daylight. They and ε are means over polarisations. The film is free-standing and has that mean ε, and the sunlight is AM1.5G. The sphere is far smaller than the wavelength, and a value for a range is a mean over photon energy.", "The lowest plasmon is taken as the first energy at which ε₁ rises through zero with an ε₂ under 2, or under 5 if that zero is sharp. The strongest peak of energy loss can lie far higher. Over 8 eV ε₁ often grazes zero, so the plasmon can be many eV wide, and another zero could have counted. Its energy hasn't been tested against measurement."], "structure": {"cell": {"a": 3.659, "c": 18.24}, "sites": [["Ca", "1a", 0, 0, 0], ["Ca", "2g", 0, 0, 0.1985], ["Ca", "2g", 0, 0, 0.3969], ["Ag", "1d", 0.5, 0.5, 0.5], ["Ga", "2h", 0.5, 0.5, 0.1012], ["Ga", "2h", 0.5, 0.5, 0.2969]], "relaxed_in": "r²SCAN", "starting_structure": "a calculated one from the Alexandria database"}, "values": {"unscreened_plasma_energy_of_free_electrons_eV": 5.76, "least_unscreened_plasma_energy_over_polarisations_eV": 5.1, "polarisation_of_plasmon_and_onset": "across c", "lowest_plasmon_eV": 11.2, "interband_onset_eV": null, "reflectance_percent": {"450 nm": 51, "550 nm": 65, "633 nm": 71, "650 nm": 72}, "permittivity_at_633_nm": {"ε1": -11, "ε2": 9.4}, "interband_ε2": {"0.5 eV": 52, "0.75 eV": 27, "1 eV": 17, "1.25 eV": 15, "1.5 eV": 18, "2 eV": 8.6, "3 eV": 6.9, "5 eV": 4.1}, "plasmonic_quality_−ε1/ε2_at_633_nm": 1.2, "colour_CIELAB": {"L*": 84, "a*": 2, "b*": 12, "C*": 12}, "sunlight_absorbed_by_an_opaque_piece_percent": 30, "daylight_through_a_10_nm_film_percent": 43, "width_of_hyperbolic_range_eV": 0.0, "absorption_of_a_small_sphere_in_water_um2_per_um3": {"400 to 700 nm": 30, "700 to 1350 nm": 4.9}, "mean_interband_ε2_from_800_to_2500_nm": 22}, "ground_state": {"method": "r²SCAN", "program": "dft", "energy_above_hull_meV_per_atom": 49, "magnetic_order": "none"}, "notes_on_the_results": {"notes": ["The free electrons' plasma energy is 5.76 eV (6.1 across c and 5.1 along c). The plasmon is given for light polarised across c, where the crystal conducts best. With the transitions between bands, the lowest plasmon lies at 11.20 eV, where that polarisation's ε₁ rises through zero and ε₂, with the free electrons' part, is 0.31.", "For light polarised across c, the ε₂ of the transitions between bands is already over 1 at 0.3 eV, the lowest energy that is looked at, so no onset is given. A clear window, in which it stays under 1 just above the plasmon, is looked for only where the plasmon lies under 5 eV.", "At 633 nm, by axis, ε is −12 + 8.2i across c and −7.9 + 12i along c. Depending on the polarisation, it reflects 76% across c and 62% along c, a contrast of 13 points by the unrounded values.", "The absorption of a small sphere of it in water has no strong, clear peak between 0.5 and 5 eV, but rises to 93 μm² per μm³ by 5 eV. The sphere's plasmon needs ε₁ near −3.5 and a small ε₂."]}, "run_times": {"this_property": ["r²SCAN single point with independent-particle optics (10 atoms, 288 k-points, 157 bands, k·p interpolation between the k-points): 2.5 min on 4 vCPUs (AMD EPYC)."]}}